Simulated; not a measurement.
{"formula": "ZrAu2Zn6", "space_group": "C2/m", "property": "orbital make-up of the electronic states", "method": {"name": "r²SCAN, with Löwdin's projections of the states", "program": "our DFT code", "known_error": "In our tests on 61 crystals, our DFT code and VASP agreed within 0.05 eV on a centre and 1 point on a share nine times in ten, but another choice of orbitals often changes a share by 10 to 60% of itself, and typically moves a centre by 0.1 eV, or by 0.3 for an early metal's d and 0.7 for a metal's p."}, "notes": ["Our DFT code projects the states on free atoms' orbitals, made orthogonal by Löwdin's method, and our own script averages over energy, so counts and shares are approximate.", "A shell's centre is the mean energy of the middle 80% of its filled states, over all its element's atoms, and its marks are the means around their 10% and 90% points. Its count includes its share of the bonds, so a formally empty shell has one too.", "In our tests against measurement (in arXiv:1505.05245 and arXiv:2007.11150), r²SCAN put the d states of Zn and Cd 1.6 to 3.2 eV too high.", "Energies are from the Fermi level, and states are counted down to −12 eV, or −17 for Zr 4d and Zn 3d. A shell may have gaps between its marks, so its centre is a mean and needn't be a level. Weight in a distant band can pull a mark far out, and the centre too.", "Densities of states are of both spins, and are converged to about 5%, except beside narrow peaks and in dips. Those at the Fermi level are averaged over about 0.1 eV, so beside a steep edge they take in its tail.", "These states are calculated without spin–orbit coupling, which would split Au 5d."], "caution": "Some of these results are doubtful; see the notes after them.", "structure": {"cell": {"a": 8.404, "b": 4.222, "c": 8.352, "beta": 106.65}, "sites": [["Zr", "2a", 0, 0, 0], ["Au", "4i", 0.2964, 0, 0.7936], ["Zn", "4i", 0.0237, 0, 0.3521], ["Zn", "4i", 0.3387, 0, 0.4629], ["Zn", "4i", 0.3732, 0, 0.1535]], "relaxed_in": "r²SCAN", "starting_structure": "a calculated one from the Alexandria database"}, "values": {"filled_shells": {"Zr 4d": {"electrons_per_atom": 3.7, "centre_eV": -2.43, "lower_mark_eV": -6.6, "upper_mark_eV": -0.4}, "Au 5d": {"electrons_per_atom": 9.7, "centre_eV": -5.32, "lower_mark_eV": -7.0, "upper_mark_eV": -4.1}, "Zn 3d": {"electrons_per_atom": 10.0, "centre_eV": -7.88, "lower_mark_eV": -8.5, "upper_mark_eV": -7.2}}, "states_at_the_fermi_level_per_eV_per_atom": 0.3, "mean_states_per_eV_per_atom_in_ranges_from_the_fermi_level": {"−1.5 to 0 eV": 0.33, "−0.3 to 0 eV": 0.29, "0 to 0.3 eV": 0.29, "0 to 1.5 eV": 0.38}, "shares_at_the_fermi_level_percent": {"Zr 4d": 41, "Au 5d": 7, "Zn 3d": 1, "the rest": 51}, "states_at_the_fermi_level_per_eV_per_atom_of_its_element": {"Zr 4d": 1.11, "Au 5d": 0.1, "Zn 3d": 0.006}}, "ground_state": {"method": "r²SCAN", "program": "our DFT code", "energy_above_hull_meV_per_atom": 65, "magnetic_order": "none"}, "notes_on_the_results": {"notes": ["Within 1.5 eV of the Fermi level the density of states, per eV and atom and averaged over about 0.1 eV, is highest (0.61) at +1.30 eV. Within 1.5 eV of the Fermi level it is lowest (0.21) at +0.45 eV.", "The rest of the states lies in shells that aren't named, such as most elements' outer s, or in no orbital, as between the atoms. At the Fermi level it is so large that the named shells are a poor description. Most metals' empty p shells aren't projected on, so their neighbours' counts and shares take in part of that weight.", "The remaining notes are on the crystal's structure and ground state.", "Started from a learned potential's guess instead, DFT relaxes the crystal into another form, with space group C2/m and 16.18 Å³ per atom, which is 11 meV per atom lower, and which the energy above the hull doesn't count."]}, "run_times": {"this_property": ["Our DFT code, r²SCAN single point with density of states (9 atoms, 500 k-points, 2,592-point k-mesh for the density of states): 40 s on 16 vCPUs (AMD EPYC)."]}}